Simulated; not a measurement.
{"formula": "CuMn5(PO4)4", "space_group": "P2_1", "property": "electric field gradients and quadrupole couplings", "method": {"name": "r²SCAN+U (U = 1.7 eV on Mn)", "program": "dft", "known_error": "In our tests on 74 crystals, none a known magnet or with a U, 83 quadrupole couplings lay typically 10% from the measured ones, but small ones can be far off, and in four salts with nearly degenerate d orbitals Fe's Mössbauer splittings were mostly 1.6 to 3 times too large."}, "notes": ["The gradients are for atoms at rest. Vzz is the tensor's principal value of largest size. A coupling is the size of eQVzz/h, for the isotope's tabulated quadrupole moment Q (Stone, IAEA, INDC(NDS)-0833, 2021). A site's number counts its element's sites in the structure's order.", "The gradients are those of the magnetic state, whose order, uneven filling of the orbitals or slight distortion can give a site a gradient or an asymmetry that the structure's symmetry forbids. Where it makes a site's atoms differ, the largest is given. An NQR line leaves out the hyperfine field of that order, which would split it.", "The remaining notes are on the crystal's structure and ground state.", "r²SCAN binds monovalent Cu in oxides too weakly against divalent Cu and the metal, by about 0.1 eV for each Cu atom in our test against measurement. So it makes Cu₂O unstable against CuO and Cu, though the real one is stable.", "r²SCAN+U can choose the wrong magnetic order, or give one to a crystal that really has none."], "caution": "Some of these results are doubtful; see the notes after them.", "values": {"sites": {"Cu": {"Vzz_1e21_V_per_m2": -14.5, "asymmetry": 0.63, "Vzz_axis": "at 75° to its shortest bond (to O)", "isotope": "63Cu", "quadrupole_coupling_size_MHz": 77.1, "highest_NQR_line_MHz": 41.1}, "Mn1": {"Vzz_1e21_V_per_m2": -7.34, "asymmetry": 0.12, "isotope": "55Mn", "quadrupole_coupling_size_MHz": 58.6, "highest_NQR_line_MHz": 17.5}, "Mn2": {"Vzz_1e21_V_per_m2": 5.5, "asymmetry": 0.09, "isotope": "55Mn", "quadrupole_coupling_size_MHz": 43.9, "highest_NQR_line_MHz": 13.2}, "Mn3": {"Vzz_1e21_V_per_m2": 5.65, "asymmetry": 0.49, "isotope": "55Mn", "quadrupole_coupling_size_MHz": 45.1, "highest_NQR_line_MHz": 13.0}, "Mn4": {"Vzz_1e21_V_per_m2": -6.03, "asymmetry": 0.42, "isotope": "55Mn", "quadrupole_coupling_size_MHz": 48.1, "highest_NQR_line_MHz": 14.0}, "Mn5": {"Vzz_1e21_V_per_m2": -10.2, "asymmetry": 0.69, "isotope": "55Mn", "quadrupole_coupling_size_MHz": 81.5, "highest_NQR_line_MHz": 22.7}, "P1": {"Vzz_1e21_V_per_m2": 1.1, "asymmetry": 0.66}, "P2": {"Vzz_1e21_V_per_m2": -1.63, "asymmetry": 0.84}, "P3": {"Vzz_1e21_V_per_m2": 0.85, "asymmetry": 0.13}, "P4": {"Vzz_1e21_V_per_m2": 0.62, "asymmetry": 0.73}, "O1": {"Vzz_1e21_V_per_m2": 9.35, "asymmetry": 0.76, "isotope": "17O", "quadrupole_coupling_size_MHz": 5.79, "highest_NQR_line_MHz": 1.59}, "O2": {"Vzz_1e21_V_per_m2": 8.69, "asymmetry": 0.47, "isotope": "17O", "quadrupole_coupling_size_MHz": 5.38, "highest_NQR_line_MHz": 1.55}, "O3": {"Vzz_1e21_V_per_m2": 8.9, "asymmetry": 0.54, "isotope": "17O", "quadrupole_coupling_size_MHz": 5.51, "highest_NQR_line_MHz": 1.57}, "O4": {"Vzz_1e21_V_per_m2": 8.24, "asymmetry": 0.44, "isotope": "17O", "quadrupole_coupling_size_MHz": 5.1, "highest_NQR_line_MHz": 1.48}, "O5": {"Vzz_1e21_V_per_m2": 8.55, "asymmetry": 0.1, "isotope": "17O", "quadrupole_coupling_size_MHz": 5.29, "highest_NQR_line_MHz": 1.59}, "O6": {"Vzz_1e21_V_per_m2": -8.62, "asymmetry": 0.95, "isotope": "17O", "quadrupole_coupling_size_MHz": 5.34, "highest_NQR_line_MHz": 1.42}, "O7": {"Vzz_1e21_V_per_m2": 7.85, "asymmetry": 0.47, "isotope": "17O", "quadrupole_coupling_size_MHz": 4.86, "highest_NQR_line_MHz": 1.4}, "O8": {"Vzz_1e21_V_per_m2": 9.17, "asymmetry": 0.75, "isotope": "17O", "quadrupole_coupling_size_MHz": 5.68, "highest_NQR_line_MHz": 1.56}, "O9": {"Vzz_1e21_V_per_m2": 8.62, "asymmetry": 0.34, "isotope": "17O", "quadrupole_coupling_size_MHz": 5.34, "highest_NQR_line_MHz": 1.57}, "O10": {"Vzz_1e21_V_per_m2": 8.56, "asymmetry": 0.69, "isotope": "17O", "quadrupole_coupling_size_MHz": 5.3, "highest_NQR_line_MHz": 1.48}, "O11": {"Vzz_1e21_V_per_m2": 7.89, "asymmetry": 0.66, "isotope": "17O", "quadrupole_coupling_size_MHz": 4.88, "highest_NQR_line_MHz": 1.37}, "O12": {"Vzz_1e21_V_per_m2": 8.47, "asymmetry": 0.42, "isotope": "17O", "quadrupole_coupling_size_MHz": 5.24, "highest_NQR_line_MHz": 1.52}, "O13": {"Vzz_1e21_V_per_m2": 9.02, "asymmetry": 0.73, "isotope": "17O", "quadrupole_coupling_size_MHz": 5.58, "highest_NQR_line_MHz": 1.54}, "O14": {"Vzz_1e21_V_per_m2": 8.76, "asymmetry": 0.54, "isotope": "17O", "quadrupole_coupling_size_MHz": 5.42, "highest_NQR_line_MHz": 1.55}, "O15": {"Vzz_1e21_V_per_m2": 8.98, "asymmetry": 0.41, "isotope": "17O", "quadrupole_coupling_size_MHz": 5.56, "highest_NQR_line_MHz": 1.62}, "O16": {"Vzz_1e21_V_per_m2": 8.86, "asymmetry": 0.51, "isotope": "17O", "quadrupole_coupling_size_MHz": 5.48, "highest_NQR_line_MHz": 1.57}}}, "structure": {"cell": {"a": 6.092, "b": 11.708, "c": 8.841, "beta": 99.01}, "sites": [["Cu", "2a", 0.0818, 0.0045, 0.1971], ["Mn", "2a", 0.0882, 0.3555, 0.4523], ["Mn", "2a", 0.124, 0.6528, 0.1271], ["Mn", "2a", 0.3778, 0.2625, 0.8799], ["Mn", "2a", 0.4126, 0.5781, 0.5591], ["Mn", "2a", 0.4259, 0.8954, 0.7622], ["P", "2a", 0.047, 0.3735, 0.1124], ["P", "2a", 0.1406, 0.1085, 0.5892], ["P", "2a", 0.3614, 0.8236, 0.4051], ["P", "2a", 0.4363, 0.5347, 0.894], ["O", "2a", -0.0016, 0.4926, 0.0336], ["O", "2a", 0.0773, 0.284, 0.9904], ["O", "2a", 0.0741, 0.5359, 0.4335], ["O", "2a", 0.1284, 0.1805, 0.7352], ["O", "2a", 0.1349, 0.8371, 0.7972], ["O", "2a", 0.1461, 0.8966, 0.373], ["O", "2a", 0.1562, 0.1845, 0.452], ["O", "2a", 0.2211, 0.5291, 0.7759], ["O", "2a", 0.252, 0.3831, 0.2364], ["O", "2a", 0.3545, 0.0351, 0.6172], ["O", "2a", 0.3489, 0.7554, 0.5523], ["O", "2a", 0.3723, 0.7434, 0.2676], ["O", "2a", 0.3795, 0.0634, 0.2035], ["O", "2a", 0.4187, 0.63, 0.0118], ["O", "2a", 0.4259, 0.3963, 0.5738], ["O", "2a", 0.486, 0.4203, 0.9782]], "relaxed_in": "r²SCAN+U (U = 1.7 eV on Mn)", "starting_structure": "a calculated one from the Alexandria database"}, "ground_state": {"method": "r²SCAN+U", "program": "dft", "energy_above_hull_meV_per_atom": 17, "magnetic_order": "antiferromagnetic", "kind_of_order_is_decided_in_this_method": false}, "notes_on_the_results": {"notes": ["By Löwdin's projections, Cu's d orbitals hold 9.28 electrons, and dxy + dx²−y² − (dxz + dyz)/2 − dz² is −0.60, with z along the axis of Vzz. These counts move charge from anions to cations, so they compare only between sites with like neighbours, and to about 0.03 electron. A positive imbalance makes Vzz more positive, but uneven p orbitals, which aren't counted, often outweigh it.", "Where the asymmetry is near 1, Vzz's sign and axis say little.", "The remaining notes are on the crystal's structure and ground state.", "The magnetic order is undecided, since the lowest states are too close to rank with confidence.", "The electrons with a U may settle in several states, and this is the lowest that a search found in this cell.", "The crystal has moments on Cu, which has no U, and in our tests on such compounds the gap in r²SCAN+U was typically a third of HSE06's."]}, "run_times": {"this_property": ["r²SCAN+U single point with electric field gradients (52 atoms, 60 k-points, spin-polarised): 8.3 min on 16 vCPUs (Intel Xeon).", "r²SCAN+U single point (52 atoms, 60 k-points, spin-polarised): 10 min on 16 vCPUs (Intel Xeon).", "Together these used 4.9 vCPU-hours."]}}